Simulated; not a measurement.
{"property": "adsorption energy", "adsorbate": "N2H4", "adsorbate_name": "hydrazine", "adsorbate_formula": "H4N2", "surface": "bare NiSi(010), in the setting Pnma, whose b is the shortest axis", "series": ["Adsorption of N2H4 on bare silicides and aluminides, changing the compound"], "definition": "The energy of the slab with one adsorbate, less those of the relaxed clean slab and the free adsorbate, so that a negative one means binding. It has no zero-point, thermal or spin–orbit term.", "method": "Plane-wave PAW DFT, with a dipole correction and Gaussian smearing of 0.2 eV, extrapolated to none. r²SCAN+rVV10 relaxed the slabs at a cutoff of 570 eV with a shifted 2×2 mesh, and their energies are single points with a shifted 3×3 mesh. rev-vdW-DF2, vdW-DF2 and RPBE each relaxed the lowest structure and its references again, with no search of its own (so a looser form may be lower in it) and with the slab scaled to its own lattice, at 510 eV (570 for vdW-DF2). The free adsorbate is in a box, at Γ with 0.01 eV of smearing. The DFT code's cutoffs are the middle of a smooth edge, and its single points have its search for lower electronic states. The slab's runs have no spin.", "slab": "The slab was cut from the bulk crystal, with 5 atomic layers. The lowest 2 are held at the bulk's places. Its cell has 40 Ni and 40 Si, and one adsorbate on one side, which is 0.89 per nm².", "search": "The learned potential PET-MAD with D3 and another learned potential proposed poses from 208 starts and 48 further moves. DFT took a few steps in 11 trials, and went on to relax 5. The search was for the whole molecule, and didn't look for its reactions, whose products may lie much lower. Starts were put in contact, so a barrier may lie between the gas and a structure here.", "known_errors": "This sort of face wasn't checked against measurements. On others r²SCAN+rVV10 mostly bound small adsorbates too strongly, with mean errors of 23% for atoms, radicals and CO on bare metals, 31% for other molecules there and 41% on bare conducting compounds. Against the RPA on its own structures, on Cu, Ru, Mo and TiN, r²SCAN+rVV10 bound molecules more strongly by 0.42 eV on average (44%, in 38 cases), and atoms and radicals by 0.45 eV (12%, in 17). rev-vdW-DF2 did so by 21% and 13%. In 70 random cases, two searches that were at least as thorough as this one differed by over 0.05 eV in five (by up to 1.2 eV, or about 50%), and in a sixth only one of them found a minimum with the molecule whole. So a lower structure is missed in a few per cent or more. In 25 cases, 1.3 to 2 times the area moved the energy by 0.02 eV on average (1%), and 0.19 at most. On ten metallic faces two more held layers moved CO's and O's energies by 0.06 eV on average (2%), and by 0.13 at most.", "notes": ["This five-layer slab takes a (1×2) distortion of up to 0.5 Å, which is calculated and not a measured one, and an adsorbate can change it.", "The energies here count from a higher, metastable form."], "adsorption_energy_eV": {"r²SCAN+rVV10": -1.61, "rev-vdW-DF2": -1.39, "vdW-DF2": -0.95, "RPBE": -0.84}, "agreement": "The 4 functionals agree on the sign. They span 0.77 eV, or 48% of r²SCAN+rVV10's value.", "lower_product_from_another_start": {"about": "So in r²SCAN+rVV10 the whole adsorbate is at best metastable. The barrier to this wasn't calculated and may be high, and other products may lie lower.", "binding": "It is split into 2 × NH2 (bonded to the surface's Si). Within the adsorbate 1 N–N bond opened.", "energy_from_the_same_zero_eV": {"r²SCAN+rVV10": -4.29, "rev-vdW-DF2": null, "vdW-DF2": -3.47, "RPBE": -3.28}, "why_null": {"rev-vdW-DF2": "In that functional the slab distorted far from the adsorbate, so its energy isn't that of binding alone."}}, "log10_of_the_desorption_rate_per_s": {"about": "Only an estimate, which takes the binding energy for the barrier. Its prefactor of 1e15 per second is assumed, and could be off by two or three powers of ten. Each 0.1 eV of error in the energy is about another, and r²SCAN+rVV10 mostly binds too strongly, so the true rate is probably higher, and may lie outside the range. A reaction may come first.", "150 °C": {"r²SCAN+rVV10": -4, "range_over_the_functionals": [-4, 5]}, "300 °C": {"r²SCAN+rVV10": 1, "range_over_the_functionals": [1, 8]}}, "in_r²SCAN+rVV10": {"geometry": {"about": "A bond here is a distance within 0.4 Å of the sum of two covalent radii, or 0.3 Å with H.", "binding": "1 of its N is bonded to 1 Si of the surface.", "bonds_to_the_surface": {"adsorbate N (which had bonds to 2 H and 1 N) to surface Si": {"ang": [1.94], "bond_index_ICOBI": [0.55]}}, "height_of_its_lowest_N_over_the_outermost_Ni_and_Si_ang": 1.79, "its_most_changed_bonds_free_and_adsorbed_ang": {"N–N": [[1.434, 1.455]], "N–H": [[1.011, 1.026], [1.015, 1.028], [1.015, 1.024], [1.011, 1.02]]}, "angles_free_and_adsorbed_deg": {"at its bonded N": [[107.2, 107.5, 111.8], [106.9, 106.9, 107.1]]}, "largest_move_in_the_slab_but_for_H_ang": {"Si": 0.06}, "shortest_distance_to_its_periodic_images_ang": 7.41}, "parts_of_the_energy_eV": {"straining_the_slab": 0.05, "straining_the_adsorbate": 0.14, "joining_the_two_in_those_shapes": -1.8}, "rVV10's_term_within_the_whole_eV": -0.24, "bader_charges_e": {"net_on_the_adsorbate's_atoms": -0.06, "at_its_closest_bonds_before_and_after": {"adsorbate N (which had bonds to 2 H and 1 N)": [-0.69, -0.99], "surface Si": [0.27, 0.71]}}, "dipole_of_the_free_adsorbate_debye": 1.91, "work_function_clean_and_covered_eV": [4.81, 4.38], "vibrations": {"about": "Harmonic and unscaled. The slab is fixed but for atoms bonded to the adsorbate (unless 6.5 or more times as heavy as their partner), so some modes are partly the slab's. The zero-point change is with all of it fixed. The adsorbed list has only modes with over 12% of their kinetic energy on the adsorbate. Modes against the surface are rough, and those under 100 cm⁻¹ aren't listed.", "free_per_cm": [3555, 3549, 3451, 3439, 1686, 1671, 1332, 1302, 1119, 990, 799, 427], "adsorbed_per_cm": [3444, 3400, 3316, 3269, 1644, 1574, 1462, 1279, 1165, 1132, 923, 687, 522, 370, 254, 242, 171, 149], "change_of_zero_point_energy_on_adsorption_eV": 0.07}, "other_relaxed_structures": [{"binding": "2 of its N are each bonded to 1 Si of the surface.", "closest_bonds": ["adsorbate N (which had bonds to 2 H and 1 N) to surface Si, 2.03 Å", "adsorbate N (which had bonds to 2 H and 1 N) to surface Si, 2.09 Å"], "energy_from_the_same_zero_eV": -1.57}, {"binding": "1 of its N is bonded to 1 Si of the surface; 1 of its N is bonded to 1 Ni of the surface. Within the slab 2 Ni–Si bonds opened.", "closest_bonds": ["adsorbate N (which had bonds to 2 H and 1 N) to surface Si, 2.00 Å", "adsorbate N (which had bonds to 2 H and 1 N) to surface Ni, 2.14 Å"], "energy_from_the_same_zero_eV": -1.5}], "structure": {"about": "In Å, from the slab's nearest atom, with z along the outward normal.", "cell_ang": [[10.179, 0.0, 0.0], [0.0, 11.095, 0.0], [0.0, 0.0, 24.0]], "adsorbate": ["N 1.53 -0.21 2.48", "N 0.38 -0.73 1.76", "H 2.34 -0.64 2.03", "H 1.58 0.78 2.22", "H -0.43 -0.61 2.36", "H 0.53 -1.75 1.66"], "nearest_atoms_of_the_slab": ["Si 0.00 0.00 0.00", "Si 2.58 -2.73 0.04", "Ni 0.89 2.18 -0.14", "Ni 0.87 -4.13 -0.03", "Ni 3.41 1.43 -0.03", "Ni 0.98 -1.66 -1.45", "Ni -1.70 1.46 -0.05", "Si 5.11 0.00 0.03", "Si -2.52 -2.69 0.06", "Ni 3.53 -1.07 -1.39", "Si -0.65 -3.28 -1.46", "Si 1.91 0.54 -1.44", "Ni -1.57 -1.06 -1.35", "Si 2.69 3.65 -0.03"]}}, "as_the_other_functionals_relaxed_it": {"rev-vdW-DF2": {"lattice_longer_by_percent": 0.9, "bond_from_its_N_to_Si_ang": 1.97, "clean_slab's_largest_move_from_r²SCAN+rVV10's_scaled_one_ang": 0.5}, "vdW-DF2": {"lattice_longer_by_percent": 4.0, "bond_from_its_N_to_Si_ang": 2.04, "clean_slab's_largest_move_from_r²SCAN+rVV10's_scaled_one_ang": 0.5}, "RPBE": {"lattice_longer_by_percent": 1.8, "bond_from_its_N_to_Si_ang": 2.0}}, "orbital_levels_from_the_vacuum_eV": {"about": "An empty level within 1.2 eV of the vacuum is left out.", "r²SCAN+rVV10": {"free_adsorbate": {"highest_filled": -6.03}}}, "runs_below": "They are those on the slab with its adsorbate, and any that ran out of memory. The references' had like inputs, and are left out with their warnings. The first steps were stopped after six on purpose, which the DFT code can call a failure.", "run_times": ["relaxations with a learned potential, and not DFT (86 atoms): 24 s on one shared H100.", "search for poses with the learned potential PET-MAD-S 1.6.0 and D3 (86 atoms): 1,166 s on 16 vCPUs (AMD EPYC).", "r²SCAN+rVV10 first steps from several poses in the DFT code, 4 runs (86 atoms): 222 to 949 s each on 8 vCPUs (AMD EPYC, Intel Xeon).", "r²SCAN+rVV10 relaxation, 4 runs (86 atoms): 122 to 422 s each on 8 vCPUs (AMD EPYC).", "r²SCAN+rVV10 forces at displaced structures, for vibrations, in the DFT code, 2 runs (86 atoms): 2,454 to 2,637 s each on 8 vCPUs (AMD EPYC).", "r²SCAN+rVV10 single point, 6 runs (86 atoms): 274 to 604 s each on 8 vCPUs (AMD EPYC).", "rev-vdW-DF2 relaxation, 2 runs (86 atoms): 145 to 287 s each on 8 vCPUs (AMD EPYC).", "rev-vdW-DF2 single point, 2 runs (86 atoms): 78 to 103 s each on 8 vCPUs (AMD EPYC).", "vdW-DF2 relaxation, 2 runs (86 atoms): 273 to 281 s each on 8 vCPUs (AMD EPYC).", "vdW-DF2 single point, 2 runs (86 atoms): 100 to 140 s each on 8 vCPUs (AMD EPYC).", "RPBE relaxation, 2 runs (86 atoms): 130 to 442 s each on 8 vCPUs (AMD EPYC).", "RPBE single point, 2 runs (86 atoms): 95 to 164 s each on 8 vCPUs (AMD EPYC, Intel Xeon)."]}